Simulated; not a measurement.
{"series": "On YF₃(010) with one added YF₃ unit, one Y atom takes one Cl after another", "what_changes": "their number", "about": "These values are gathered from the members' own records, and the series may have further members that aren't given here. A pair of members is compared in the methods that have both. The methods disagree on it if two put it in opposite orders, each by more than any stated margin, and it's otherwise too close to tell if one is within that margin. Signs are counted likewise. A percentage is null where the mean size is within the margin. Agreement between methods doesn't show that they're right.", "quantities": [{"quantity": "the energy to take up the last ligand from its acid, in eV", "methods_and_checks": ["A model of a step in thermal atomic layer etching. Materials and reagents are varied systematically, so this pair needn't be a known or workable etch. Each value is the energy of its equation's right side less the left, so a large positive one is a very unfavourable step. What isn't in square brackets is a gas. Each gas is the one written molecule, though some would condense or form dimers, as those of Al and Ga do strongly. Plane-wave PAW DFT, with no zero-point terms. Learned potentials proposed the structures, r²SCAN+rVV10 converged them, and any other method is a single point on those. RPBE has no dispersion term, so can put a state that dispersion binds, as it does a large adsorbed molecule, far too high. This sort missed our check against the temperatures at which chlorosilanes and TiCl₄ begin to etch fluoride powders, which tests only an order. Over 17 cases, the energy of an atom's whole removal from one flat face in r²SCAN+rVV10 put 28 of 38 like pairs (74%) in the measured order, where the mark was 75% and chance gives 50%. Those cases rest on seven slabs, and no other ligand or sort of surface was tested. With two or more ligands on the atom, one search alone can miss a far lower form. "], "members": [{"member": "1", "note": "[surface] + HCl → [Y with 1 Cl] + HF.", "r²SCAN+rVV10": 0.03, "HSE06-D3(BJ)": -0.03, "rev-vdW-DF2": 0.11, "RPBE": 0.15, "ωB97M-V": 0.02}, {"member": "2", "note": "[Y with 1 Cl] + HCl → [Y with 2 Cl] + HF.", "r²SCAN+rVV10": 0.33, "HSE06-D3(BJ)": 0.21, "rev-vdW-DF2": 0.36, "RPBE": 0.52, "ωB97M-V": 0.31}, {"member": "3", "note": "[Y with 2 Cl] + HCl → [Y with 3 Cl] + HF. By a learned potential, the surface with 3 Cl on its Y atom and 3 F fewer is metastable by about 0.3 eV.", "r²SCAN+rVV10": 0.26, "HSE06-D3(BJ)": 0.15, "rev-vdW-DF2": 0.3, "RPBE": 0.5, "ωB97M-V": 0.21}], "agreement": {"margin": 0.03, "all methods but RPBE": {"on_each_member's_sign": {"agree": 2, "disagree": 0, "too_close_to_tell": 1}, "on_each_pair's_order": {"agree": 3, "disagree": 0}}, "all methods": {"on_each_member's_sign": {"agree": 2, "disagree": 0, "too_close_to_tell": 1}, "on_each_pair's_order": {"agree": 2, "disagree": 0, "too_close_to_tell": 1}}, "HSE06-D3(BJ) against r²SCAN+rVV10": {"on_each_member's_sign": {"agree": 2, "disagree": 0, "too_close_to_tell": 1}, "on_each_pair's_order": {"agree": 3, "disagree": 0}, "mean_difference": -0.0967, "mean_absolute_difference_as_percent_of_the_mean_size": 46.8, "mean_absolute_difference_in_changes_between_members_as_percent_of_their_mean_size": 20.0}, "rev-vdW-DF2 against r²SCAN+rVV10": {"on_each_member's_sign": {"agree": 2, "disagree": 0, "too_close_to_tell": 1}, "on_each_pair's_order": {"agree": 3, "disagree": 0}, "mean_difference": 0.05, "mean_absolute_difference_as_percent_of_the_mean_size": 24.2, "mean_absolute_difference_in_changes_between_members_as_percent_of_their_mean_size": 16.7}, "ωB97M-V against r²SCAN+rVV10": {"on_each_member's_sign": {"agree": 2, "disagree": 0, "too_close_to_tell": 1}, "on_each_pair's_order": {"agree": 3, "disagree": 0}, "mean_difference": -0.0267, "mean_absolute_difference_as_percent_of_the_mean_size": 12.9, "mean_absolute_difference_in_changes_between_members_as_percent_of_their_mean_size": 13.3}, "RPBE against r²SCAN+rVV10": {"on_each_member's_sign": {"agree": 2, "disagree": 0, "too_close_to_tell": 1}, "on_each_pair's_order": {"agree": 2, "disagree": 0, "too_close_to_tell": 1}, "mean_difference": 0.183, "mean_absolute_difference_as_percent_of_the_mean_size": 88.7, "mean_absolute_difference_in_changes_between_members_as_percent_of_their_mean_size": 40.0}}}, {"quantity": "the energy for the atom to leave with its ligands, in eV", "methods_and_checks": ["A model of a step in thermal atomic layer etching. Materials and reagents are varied systematically, so this pair needn't be a known or workable etch. Each value is the energy of its equation's right side less the left, so a large positive one is a very unfavourable step. What isn't in square brackets is a gas. Each gas is the one written molecule, though some would condense or form dimers, as those of Al and Ga do strongly. Plane-wave PAW DFT, with no zero-point terms. Learned potentials proposed the structures, r²SCAN+rVV10 converged them, and any other method is a single point on those. RPBE has no dispersion term, so can put a state that dispersion binds, as it does a large adsorbed molecule, far too high. This sort missed our check against the temperatures at which chlorosilanes and TiCl₄ begin to etch fluoride powders, which tests only an order. Over 17 cases, the energy of an atom's whole removal from one flat face in r²SCAN+rVV10 put 28 of 38 like pairs (74%) in the measured order, where the mark was 75% and chance gives 50%. Those cases rest on seven slabs, and no other ligand or sort of surface was tested. With two or more ligands on the atom, one search alone can miss a far lower form. "], "members": [{"member": "1", "note": "[Y with 1 Cl] → [vacancy] + YF₂Cl.", "r²SCAN+rVV10": 3.46, "HSE06-D3(BJ)": 3.31, "rev-vdW-DF2": 2.96, "RPBE": 1.81, "ωB97M-V": 3.39}, {"member": "2", "note": "[Y with 2 Cl] → [vacancy] + YFCl₂.", "r²SCAN+rVV10": 3.17, "HSE06-D3(BJ)": 3.08, "rev-vdW-DF2": 2.7, "RPBE": 1.38, "ωB97M-V": 3.12}, {"member": "3", "note": "[Y with 3 Cl] → [vacancy] + YCl₃. By a learned potential, the surface with 3 Cl on its Y atom and 3 F fewer is metastable by about 0.3 eV.", "r²SCAN+rVV10": 2.99, "HSE06-D3(BJ)": 2.95, "rev-vdW-DF2": 2.53, "RPBE": 1.01, "ωB97M-V": 2.99}], "agreement": {"margin": 0.03, "all methods but RPBE": {"on_each_member's_sign": {"agree": 3, "disagree": 0}, "on_each_pair's_order": {"agree": 3, "disagree": 0}}, "all methods": {"on_each_member's_sign": {"agree": 3, "disagree": 0}, "on_each_pair's_order": {"agree": 3, "disagree": 0}}, "HSE06-D3(BJ) against r²SCAN+rVV10": {"on_each_member's_sign": {"agree": 3, "disagree": 0}, "on_each_pair's_order": {"agree": 3, "disagree": 0}, "mean_difference": -0.0933, "mean_absolute_difference_as_percent_of_the_mean_size": 2.9, "mean_absolute_difference_in_changes_between_members_as_percent_of_their_mean_size": 23.4}, "rev-vdW-DF2 against r²SCAN+rVV10": {"on_each_member's_sign": {"agree": 3, "disagree": 0}, "on_each_pair's_order": {"agree": 3, "disagree": 0}, "mean_difference": -0.477, "mean_absolute_difference_as_percent_of_the_mean_size": 14.9, "mean_absolute_difference_in_changes_between_members_as_percent_of_their_mean_size": 8.5}, "ωB97M-V against r²SCAN+rVV10": {"on_each_member's_sign": {"agree": 3, "disagree": 0}, "on_each_pair's_order": {"agree": 3, "disagree": 0}, "mean_difference": -0.04, "mean_absolute_difference_as_percent_of_the_mean_size": 1.2, "mean_absolute_difference_in_changes_between_members_as_percent_of_their_mean_size": 14.9}, "RPBE against r²SCAN+rVV10": {"on_each_member's_sign": {"agree": 3, "disagree": 0}, "on_each_pair's_order": {"agree": 3, "disagree": 0}, "mean_difference": -1.81, "mean_absolute_difference_as_percent_of_the_mean_size": 56.3, "mean_absolute_difference_in_changes_between_members_as_percent_of_their_mean_size": 70.2}}}, {"quantity": "the energy of the whole removal from this site, in eV", "methods_and_checks": ["A model of a step in thermal atomic layer etching. Materials and reagents are varied systematically, so this pair needn't be a known or workable etch. Each value is the energy of its equation's right side less the left, so a large positive one is a very unfavourable step. What isn't in square brackets is a gas. Each gas is the one written molecule, though some would condense or form dimers, as those of Al and Ga do strongly. Plane-wave PAW DFT, with no zero-point terms. Learned potentials proposed the structures, r²SCAN+rVV10 converged them, and any other method is a single point on those. RPBE has no dispersion term, so can put a state that dispersion binds, as it does a large adsorbed molecule, far too high. This sort missed our check against the temperatures at which chlorosilanes and TiCl₄ begin to etch fluoride powders, which tests only an order. Over 17 cases, the energy of an atom's whole removal from one flat face in r²SCAN+rVV10 put 28 of 38 like pairs (74%) in the measured order, where the mark was 75% and chance gives 50%. Those cases rest on seven slabs, and no other ligand or sort of surface was tested. With two or more ligands on the atom, one search alone can miss a far lower form. "], "members": [{"member": "1", "note": "[surface] + HCl → [vacancy] + YF₂Cl + HF.", "r²SCAN+rVV10": 3.49, "HSE06-D3(BJ)": 3.27, "rev-vdW-DF2": 3.07, "RPBE": 1.96, "ωB97M-V": 3.41}, {"member": "2", "note": "[surface] + 2 HCl → [vacancy] + YFCl₂ + 2 HF.", "r²SCAN+rVV10": 3.53, "HSE06-D3(BJ)": 3.26, "rev-vdW-DF2": 3.17, "RPBE": 2.06, "ωB97M-V": 3.45}, {"member": "3", "note": "[surface] + 3 HCl → [vacancy] + YCl₃ + 3 HF.", "r²SCAN+rVV10": 3.61, "HSE06-D3(BJ)": 3.27, "rev-vdW-DF2": 3.3, "RPBE": 2.19, "ωB97M-V": 3.53}], "agreement": {"margin": 0.03, "all methods but RPBE": {"on_each_member's_sign": {"agree": 3, "disagree": 0}, "on_each_pair's_order": {"agree": 0, "disagree": 0, "too_close_to_tell": 3}}, "all methods": {"on_each_member's_sign": {"agree": 3, "disagree": 0}, "on_each_pair's_order": {"agree": 0, "disagree": 0, "too_close_to_tell": 3}}, "HSE06-D3(BJ) against r²SCAN+rVV10": {"on_each_member's_sign": {"agree": 3, "disagree": 0}, "on_each_pair's_order": {"agree": 0, "disagree": 0, "too_close_to_tell": 3}, "mean_difference": -0.277, "mean_absolute_difference_as_percent_of_the_mean_size": 7.8, "mean_absolute_difference_in_changes_between_members_as_percent_of_their_mean_size": 100.0}, "rev-vdW-DF2 against r²SCAN+rVV10": {"on_each_member's_sign": {"agree": 3, "disagree": 0}, "on_each_pair's_order": {"agree": 3, "disagree": 0}, "mean_difference": -0.363, "mean_absolute_difference_as_percent_of_the_mean_size": 10.3, "mean_absolute_difference_in_changes_between_members_as_percent_of_their_mean_size": 91.7}, "ωB97M-V against r²SCAN+rVV10": {"on_each_member's_sign": {"agree": 3, "disagree": 0}, "on_each_pair's_order": {"agree": 3, "disagree": 0}, "mean_difference": -0.08, "mean_absolute_difference_as_percent_of_the_mean_size": 2.3, "mean_absolute_difference_in_changes_between_members_as_percent_of_their_mean_size": 0.0}, "RPBE against r²SCAN+rVV10": {"on_each_member's_sign": {"agree": 3, "disagree": 0}, "on_each_pair's_order": {"agree": 3, "disagree": 0}, "mean_difference": -1.47, "mean_absolute_difference_as_percent_of_the_mean_size": 41.6, "mean_absolute_difference_in_changes_between_members_as_percent_of_their_mean_size": 91.7}}}, {"quantity": "the energy of the whole removal from the bulk crystal, in eV", "methods_and_checks": ["A model of a step in thermal atomic layer etching. Materials and reagents are varied systematically, so this pair needn't be a known or workable etch. Each value is the energy of its equation's right side less the left, so a large positive one is a very unfavourable step. What isn't in square brackets is a gas. Each gas is the one written molecule, though some would condense or form dimers, as those of Al and Ga do strongly. Plane-wave PAW DFT, with no zero-point terms. Learned potentials proposed the structures, r²SCAN+rVV10 converged them, and any other method is a single point on those. RPBE has no dispersion term, so can put a state that dispersion binds, as it does a large adsorbed molecule, far too high. This sort missed our check against the temperatures at which chlorosilanes and TiCl₄ begin to etch fluoride powders, which tests only an order. Over 17 cases, the energy of an atom's whole removal from one flat face in r²SCAN+rVV10 put 28 of 38 like pairs (74%) in the measured order, where the mark was 75% and chance gives 50%. Those cases rest on seven slabs, and no other ligand or sort of surface was tested. With two or more ligands on the atom, one search alone can miss a far lower form. "], "members": [{"member": "1", "note": "[Y's share of the crystal] + HCl → YF₂Cl + HF.", "r²SCAN+rVV10": 4.81, "HSE06-D3(BJ)": 4.44, "rev-vdW-DF2": 4.19, "RPBE": 2.67, "ωB97M-V": 4.81}, {"member": "2", "note": "[Y's share of the crystal] + 2 HCl → YFCl₂ + 2 HF.", "r²SCAN+rVV10": 4.86, "HSE06-D3(BJ)": 4.43, "rev-vdW-DF2": 4.29, "RPBE": 2.76, "ωB97M-V": 4.85}, {"member": "3", "note": "[Y's share of the crystal] + 3 HCl → YCl₃ + 3 HF.", "r²SCAN+rVV10": 4.93, "HSE06-D3(BJ)": 4.44, "rev-vdW-DF2": 4.42, "RPBE": 2.89, "ωB97M-V": 4.93}], "agreement": {"margin": 0.03, "all methods but RPBE": {"on_each_member's_sign": {"agree": 3, "disagree": 0}, "on_each_pair's_order": {"agree": 0, "disagree": 0, "too_close_to_tell": 3}}, "all methods": {"on_each_member's_sign": {"agree": 3, "disagree": 0}, "on_each_pair's_order": {"agree": 0, "disagree": 0, "too_close_to_tell": 3}}, "HSE06-D3(BJ) against r²SCAN+rVV10": {"on_each_member's_sign": {"agree": 3, "disagree": 0}, "on_each_pair's_order": {"agree": 0, "disagree": 0, "too_close_to_tell": 3}, "mean_difference": -0.43, "mean_absolute_difference_as_percent_of_the_mean_size": 8.8, "mean_absolute_difference_in_changes_between_members_as_percent_of_their_mean_size": 100.0}, "rev-vdW-DF2 against r²SCAN+rVV10": {"on_each_member's_sign": {"agree": 3, "disagree": 0}, "on_each_pair's_order": {"agree": 3, "disagree": 0}, "mean_difference": -0.567, "mean_absolute_difference_as_percent_of_the_mean_size": 11.6, "mean_absolute_difference_in_changes_between_members_as_percent_of_their_mean_size": 91.7}, "ωB97M-V against r²SCAN+rVV10": {"on_each_member's_sign": {"agree": 3, "disagree": 0}, "on_each_pair's_order": {"agree": 3, "disagree": 0}, "mean_difference": -0.00333, "mean_absolute_difference_as_percent_of_the_mean_size": 0.1, "mean_absolute_difference_in_changes_between_members_as_percent_of_their_mean_size": 8.3}, "RPBE against r²SCAN+rVV10": {"on_each_member's_sign": {"agree": 3, "disagree": 0}, "on_each_pair's_order": {"agree": 3, "disagree": 0}, "mean_difference": -2.09, "mean_absolute_difference_as_percent_of_the_mean_size": 43.0, "mean_absolute_difference_in_changes_between_members_as_percent_of_their_mean_size": 83.3}}}, {"quantity": "the energy to take up the last ligand from another reagent, in eV", "methods_and_checks": ["A model of a step in thermal atomic layer etching. Materials and reagents are varied systematically, so this pair needn't be a known or workable etch. Each value is the energy of its equation's right side less the left, so a large positive one is a very unfavourable step. What isn't in square brackets is a gas. Each gas is the one written molecule, though some would condense or form dimers, as those of Al and Ga do strongly. Plane-wave PAW DFT, with no zero-point terms. Learned potentials proposed the structures, r²SCAN+rVV10 converged them, and any other method is a single point on those. RPBE has no dispersion term, so can put a state that dispersion binds, as it does a large adsorbed molecule, far too high. This sort missed our check against the temperatures at which chlorosilanes and TiCl₄ begin to etch fluoride powders, which tests only an order. Over 17 cases, the energy of an atom's whole removal from one flat face in r²SCAN+rVV10 put 28 of 38 like pairs (74%) in the measured order, where the mark was 75% and chance gives 50%. Those cases rest on seven slabs, and no other ligand or sort of surface was tested. With two or more ligands on the atom, one search alone can miss a far lower form. "], "members": [{"member": "1", "note": "[surface] + SiCl₄ → [Y with 1 Cl] + SiFCl₃.", "r²SCAN+rVV10": -0.52, "HSE06-D3(BJ)": -0.47, "rev-vdW-DF2": -0.37, "RPBE": -0.31, "ωB97M-V": -0.5}, {"member": "2", "note": "[Y with 1 Cl] + SiCl₄ → [Y with 2 Cl] + SiFCl₃.", "r²SCAN+rVV10": -0.21, "HSE06-D3(BJ)": -0.23, "rev-vdW-DF2": -0.12, "RPBE": 0.06, "ωB97M-V": -0.21}, {"member": "3", "note": "[Y with 2 Cl] + SiCl₄ → [Y with 3 Cl] + SiFCl₃. By a learned potential, the surface with 3 Cl on its Y atom and 3 F fewer is metastable by about 0.3 eV.", "r²SCAN+rVV10": -0.28, "HSE06-D3(BJ)": -0.29, "rev-vdW-DF2": -0.18, "RPBE": 0.04, "ωB97M-V": -0.31}], "agreement": {"margin": 0.03, "all methods but RPBE": {"on_each_member's_sign": {"agree": 3, "disagree": 0}, "on_each_pair's_order": {"agree": 3, "disagree": 0}}, "all methods": {"on_each_member's_sign": {"agree": 1, "disagree": 2}, "on_each_pair's_order": {"agree": 2, "disagree": 0, "too_close_to_tell": 1}}, "HSE06-D3(BJ) against r²SCAN+rVV10": {"on_each_member's_sign": {"agree": 3, "disagree": 0}, "on_each_pair's_order": {"agree": 3, "disagree": 0}, "mean_difference": 0.00667, "mean_absolute_difference_as_percent_of_the_mean_size": 7.9, "mean_absolute_difference_in_changes_between_members_as_percent_of_their_mean_size": 22.6}, "rev-vdW-DF2 against r²SCAN+rVV10": {"on_each_member's_sign": {"agree": 3, "disagree": 0}, "on_each_pair's_order": {"agree": 3, "disagree": 0}, "mean_difference": 0.113, "mean_absolute_difference_as_percent_of_the_mean_size": 33.7, "mean_absolute_difference_in_changes_between_members_as_percent_of_their_mean_size": 19.4}, "ωB97M-V against r²SCAN+rVV10": {"on_each_member's_sign": {"agree": 3, "disagree": 0}, "on_each_pair's_order": {"agree": 3, "disagree": 0}, "mean_difference": -0.00333, "mean_absolute_difference_as_percent_of_the_mean_size": 5.0, "mean_absolute_difference_in_changes_between_members_as_percent_of_their_mean_size": 16.1}, "RPBE against r²SCAN+rVV10": {"on_each_member's_sign": {"agree": 1, "disagree": 2}, "on_each_pair's_order": {"agree": 2, "disagree": 0, "too_close_to_tell": 1}, "mean_difference": 0.267, "mean_absolute_difference_as_percent_of_the_mean_size": 79.2, "mean_absolute_difference_in_changes_between_members_as_percent_of_their_mean_size": 35.5}}}, {"quantity": "the energy of the whole removal from this site by that reagent, in eV", "methods_and_checks": ["A model of a step in thermal atomic layer etching. Materials and reagents are varied systematically, so this pair needn't be a known or workable etch. Each value is the energy of its equation's right side less the left, so a large positive one is a very unfavourable step. What isn't in square brackets is a gas. Each gas is the one written molecule, though some would condense or form dimers, as those of Al and Ga do strongly. Plane-wave PAW DFT, with no zero-point terms. Learned potentials proposed the structures, r²SCAN+rVV10 converged them, and any other method is a single point on those. RPBE has no dispersion term, so can put a state that dispersion binds, as it does a large adsorbed molecule, far too high. This sort missed our check against the temperatures at which chlorosilanes and TiCl₄ begin to etch fluoride powders, which tests only an order. Over 17 cases, the energy of an atom's whole removal from one flat face in r²SCAN+rVV10 put 28 of 38 like pairs (74%) in the measured order, where the mark was 75% and chance gives 50%. Those cases rest on seven slabs, and no other ligand or sort of surface was tested. With two or more ligands on the atom, one search alone can miss a far lower form. "], "members": [{"member": "1", "note": "[surface] + SiCl₄ → [vacancy] + YF₂Cl + SiFCl₃.", "r²SCAN+rVV10": 2.95, "HSE06-D3(BJ)": 2.84, "rev-vdW-DF2": 2.59, "RPBE": 1.5, "ωB97M-V": 2.89}, {"member": "2", "note": "[surface] + 2 SiCl₄ → [vacancy] + YFCl₂ + 2 SiFCl₃.", "r²SCAN+rVV10": 2.45, "HSE06-D3(BJ)": 2.39, "rev-vdW-DF2": 2.21, "RPBE": 1.13, "ωB97M-V": 2.41}, {"member": "3", "note": "[surface] + 3 SiCl₄ → [vacancy] + YCl₃ + 3 SiFCl₃.", "r²SCAN+rVV10": 1.98, "HSE06-D3(BJ)": 1.97, "rev-vdW-DF2": 1.86, "RPBE": 0.8, "ωB97M-V": 1.96}], "agreement": {"margin": 0.03, "all methods but RPBE": {"on_each_member's_sign": {"agree": 3, "disagree": 0}, "on_each_pair's_order": {"agree": 3, "disagree": 0}}, "all methods": {"on_each_member's_sign": {"agree": 3, "disagree": 0}, "on_each_pair's_order": {"agree": 3, "disagree": 0}}, "HSE06-D3(BJ) against r²SCAN+rVV10": {"on_each_member's_sign": {"agree": 3, "disagree": 0}, "on_each_pair's_order": {"agree": 3, "disagree": 0}, "mean_difference": -0.06, "mean_absolute_difference_as_percent_of_the_mean_size": 2.4, "mean_absolute_difference_in_changes_between_members_as_percent_of_their_mean_size": 10.3}, "rev-vdW-DF2 against r²SCAN+rVV10": {"on_each_member's_sign": {"agree": 3, "disagree": 0}, "on_each_pair's_order": {"agree": 3, "disagree": 0}, "mean_difference": -0.24, "mean_absolute_difference_as_percent_of_the_mean_size": 9.8, "mean_absolute_difference_in_changes_between_members_as_percent_of_their_mean_size": 24.7}, "ωB97M-V against r²SCAN+rVV10": {"on_each_member's_sign": {"agree": 3, "disagree": 0}, "on_each_pair's_order": {"agree": 3, "disagree": 0}, "mean_difference": -0.04, "mean_absolute_difference_as_percent_of_the_mean_size": 1.6, "mean_absolute_difference_in_changes_between_members_as_percent_of_their_mean_size": 4.1}, "RPBE against r²SCAN+rVV10": {"on_each_member's_sign": {"agree": 3, "disagree": 0}, "on_each_pair's_order": {"agree": 3, "disagree": 0}, "mean_difference": -1.32, "mean_absolute_difference_as_percent_of_the_mean_size": 53.5, "mean_absolute_difference_in_changes_between_members_as_percent_of_their_mean_size": 27.8}}}]}